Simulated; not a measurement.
{"step": "CHCH(O)CHC* + O* → CCHCH(C)O* + OH*", "face": "Ir(111)", "about": "Part of a network of reactions for the thermal atomic layer deposition of Ir on itself. The slab was cut from the crystal at rev-vdW-DF2's lattice (a = 3.859 Å), and is 11.1 Å thick, with its lowest 67% of atoms held. In rev-vdW-DF2's tests of this slab with Cl, CO and an adatom, a finer k-mesh than the energies' moved an energy of adsorption by up to 0.02 eV (1.0%), a wider cell (where the site was the same) by 0.05 eV (2.3%), and more held layers by 0.06 eV (2.9%), where the percentages are of those energies' mean size.", "method": "Plane-wave PAW DFT in our DFT code. rev-vdW-DF2 made the structures and vibrations, from starts that learned potentials proposed, and r²SCAN+rVV10, optB88-vdW and RPBE are single points on those structures. optB88-vdW is close kin to rev-vdW-DF2, so their agreement shows little, and RPBE has no dispersion, so it binds large fragments too weakly. A star marks what is adsorbed. Each fragment is alone in its cell on a clean face, where a film that grows is crowded and rough. Energies are electronic, with no zero-point energy unless they say so. The slab is Ir96, with its lowest 64 atoms held, in a cell of 1.03 nm² by 27.5 Å, with a dipole correction. Its k-mesh is 2×2 shifted for structures and 3×3 shifted for energies, which are extrapolated from a Gaussian smearing of 0.2 eV. Each energy had a search for lower electronic states. rev-vdW-DF2's also tested for a magnet, and the other methods have spin only where it found one. Wavenumbers are with the slab held still, so by the reduced mass the stretch of a bond to one of its atoms is too low, by up to about half where that atom is much the lighter. Reactants and products are each at their lowest found, and apart, from runs that aren't among those timed here. Atoms count as bonded within 1.22 times the sum of their covalent radii plus 0.1 Å, and hollows of different stacking aren't told apart.", "search": "The learned potential PET-MAD began 18 scans and 40 guesses with the bonds half made, and refined the lowest, which it also tried at 24 other places. Another learned potential climbed from 32 copies of the lowest tops. DFT tried 4 of the lowest paths, and a lower one may exist. Moves between sites and conformers are taken to be faster than the step. One calculator jumped between all these structures, which is the likely cause of any warning on its trajectory's energy.", "known_errors": ["Against 15 barriers of small molecules on Ru, Rh, Ir and NiAl, derived from measurements (three are those of functionals that match molecular beams, one of them RPBE), the mean absolute error was 0.41 eV (46% of the mean size) in rev-vdW-DF2, 0.50 (55%) in r²SCAN+rVV10, 0.35 (39%) in optB88-vdW and 0.16 (18%) in RPBE. On average rev-vdW-DF2 put the 7 from the gas 0.56 eV (77%) too low, the 5 splittings on the surface 0.29 eV (31%) too low and the 3 recombinations 0.28 eV (22%) too high. In rev-vdW-DF2, 29 differences between them of over 0.2 eV (0.87 on average) were 58% off, and 86% had the right sign. So rev-vdW-DF2 missed our pass mark (0.2 eV and 25%, with differences under 50% off and 85% right in sign). RPBE met it. Trends between faces are barely tested. No measured case had a halogen, a precursor or a large ligand, or was on Mo or a silicide.", "A random 162 steps were searched again on PET-MAD alone, about three times as hard and from another seed. In rev-vdW-DF2 its top was over 0.1 eV lower (about 14% of a typical barrier) in 24, and that much higher in 11. Only 10 of the lower ones were converged saddles that lead to the products, and those were at most 0.5 eV lower.", "As a test of the program alone, VASP made r²SCAN+rVV10 single points on the same structures for 1099 steps of smaller fragments without spin. Its barriers differed from our DFT code's by a mean 0.004 eV (0.6% of their mean size), and by at most 0.03."], "outcome": "The top is a saddle that was converged on DFT's forces, with a negative curvature along its mode. DFT relaxations from its two sides gave the structures before and after it. Those could stop at 0.05 eV/Å, so either may be a shelf and no true minimum.", "top_above_the_reactants_eV": {"rev-vdW-DF2": 1.52, "r²SCAN+rVV10": 1.68, "optB88-vdW": 1.55, "RPBE": 1.45, "range": "0.23 eV, 15% of their mean size (0.16 eV without RPBE)"}, "reaction_energy_eV": {"rev-vdW-DF2": 0.27, "r²SCAN+rVV10": 0.22, "optB88-vdW": 0.34, "RPBE": 0.24, "range": "0.12 eV, 45% of their mean size (0.12 eV without RPBE)", "signs": "agree"}, "rates": {"about": "By transition-state theory, at kT/h over the highest in free energy of the top and the two sides, with no tunnelling, diffusion or count of equivalent paths. Where two fragments meet, a constant is per site, and is to be multiplied by both coverages. The adsorbate's atoms vibrate harmonically on a rigid slab, with imaginary modes and those under 50 cm⁻¹ raised to that, which understates the entropy of what is loosely bound.", "°C": [200, 300, 400], "forward": {"rev-vdW-DF2_zero_point_change_to_the_top_eV": -0.15, "rev-vdW-DF2_prefactor_over_the_top_at_300_°C_per_s": "1.5e+13", "log10_rate_constant_per_s": {"rev-vdW-DF2": [-1.5, 1.1, 3.0], "r²SCAN+rVV10": [-3.2, -0.3, 1.8], "optB88-vdW": [-1.9, 0.8, 2.7], "RPBE": [-0.8, 1.7, 3.5], "range": [2.4, 2.0, 1.7], "range_without_RPBE": [1.7, 1.4, 1.2]}}, "backward": {"rev-vdW-DF2_zero_point_change_to_the_top_eV": -0.14, "rev-vdW-DF2_prefactor_over_the_top_at_300_°C_per_s": "6.3e+12", "log10_rate_constant_per_s": {"rev-vdW-DF2": [1.0, 3.1, 4.5], "r²SCAN+rVV10": [-1.3, 1.2, 3.0], "optB88-vdW": [1.4, 3.4, 4.8], "RPBE": [1.4, 3.4, 4.8], "range": [2.7, 2.2, 1.8], "range_without_RPBE": [2.7, 2.2, 1.8]}}}, "in_rev-vdW-DF2": {"apart": {"CHCH(O)CHC*": "C to 3 Ir; C to 1 Ir; C to 2 Ir; O to 1 Ir", "O*": "O to 3 Ir", "CCHCH(C)O*": "C to 3 Ir (×2); C to 1 Ir; O to 1 Ir", "OH*": "O to 2 Ir"}, "along_the_path": {"before": {"eV_against_the_top_on_the_structures_mesh": -0.41, "parting_C6–H7_Å": 1.1, "forming_H7–O9_Å": 2.14, "bonded": "C to 3 Ir; C to 1 Ir; C to 2 Ir; O to 1 Ir (×2)"}, "top": {"eV_against_the_top_on_the_structures_mesh": 0.0, "parting_C6–H7_Å": 1.32, "forming_H7–O9_Å": 1.28, "bonded": "C to 3 Ir; C to 1 Ir; C to 2 Ir; O to 1 Ir (×2)"}, "after": {"eV_against_the_top_on_the_structures_mesh": -1.12, "parting_C6–H7_Å": 3.19, "forming_H7–O9_Å": 0.98, "bonded": "C to 3 Ir (×2); C to 1 Ir; O to 1 Ir (×2)"}}, "at_the_top": {"bonds_to_the_slab_Å": {"C1–Ir(s)": [1.98, 2.02, 2.1], "C2–Ir(s)": [2.34], "C6–Ir(s)": [2.01, 2.08], "O8–Ir(s)": [2.0], "O9–Ir(s)": [1.86]}, "own_bonds_Å": {"C1–C2": 1.41, "C2–H3": 1.09, "C2–C4": 1.56, "C4–H5": 1.11, "C4–C6": 1.55, "C6–H7": 1.32, "C4–O8": 1.4}, "bader_charge_e": -1.38, "bader_charges_e": {"C1": -0.38, "C2": -0.06, "H3": 0.09, "C4": 0.56, "H5": 0.05, "C6": -0.38, "H7": 0.35, "O8": -0.9, "O9": -0.72}, "work_function_eV": {"clean": 5.75, "with_it": 5.43}, "d_band_centre_of_the_bonded_atoms_when_clean_eV": -2.13, "largest_move_of_a_slab_atom_Å": 0.2, "wavenumbers_cm-1": "1387i 151 188 214 269 365 396 445 470 509 553 576 633 670 736 820 833 878 935 984 1135 1175 1230 1338 1403 2896 3063", "structure_Å": "C1 0.00 0.00 1.30; C2 0.54 0.89 2.24; H3 -0.06 1.39 3.01; C4 2.07 0.74 2.47; H5 2.27 0.62 3.56; C6 2.58 -0.47 1.64; H7 2.71 -1.67 2.16; O8 2.75 1.88 2.03; O9 2.78 -2.94 1.97; Ir(s) -1.42 -0.70 0.10; Ir(s) 1.39 -0.77 0.05; Ir(s) 0.02 1.73 0.11; Ir(s) 4.06 -0.60 0.18; Ir(s) 2.77 1.82 0.02; Ir(s) 2.75 -3.11 0.12"}}, "run_times": ["a search for a fragment's poses with the learned potential PET-MAD (104 atoms): 934 s on 16 vCPUs (Intel Xeon).", "a search for a step's saddles with the learned potential PET-MAD (105 atoms): 1,944 s on 16 vCPUs (AMD EPYC).", "rev-vdW-DF2 search for a saddle and its ends in our DFT code, with the learned potential PET-MAD choosing the steps, 2 runs (105 atoms): 1,202 to 2,084 s each on 16 vCPUs (Intel Xeon).", "rev-vdW-DF2 relaxation of a slab in our DFT code (96 atoms): 58 s on 16 vCPUs (AMD EPYC).", "rev-vdW-DF2 single point on a slab in our DFT code, with a search for lower electronic states, 3 runs (96 to 105 atoms): 30 to 609 s each on 16 vCPUs (AMD EPYC, Intel Xeon).", "r²SCAN+rVV10 single point on a slab in our DFT code, with a search for lower electronic states, 2 runs (96 to 105 atoms): 206 to 560 s each on 16 vCPUs (AMD EPYC, Intel Xeon).", "optB88-vdW single point on a slab in our DFT code, with a search for lower electronic states, 2 runs (96 to 105 atoms): 52 to 111 s each on 16 vCPUs (AMD EPYC).", "RPBE single point on a slab in our DFT code, with a search for lower electronic states, 2 runs (96 to 105 atoms): 39 to 69 s each on 16 vCPUs (AMD EPYC).", "searches for saddles and their ends with a learned potential, and not DFT (105 atoms): 13 s on one shared H100.", "rev-vdW-DF2 force constants of an adsorbate by finite differences in our DFT code, 2 runs (105 atoms): 841 to 1,556 s each on 16 vCPUs (Intel Xeon)."]}